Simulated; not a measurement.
{"material": "amorphous Ge₄₁Se₅₉", "family": "selector and phase-change alloys", "design": {"base": "Se", "second": "Ge", "second_percent": 41, "third": null, "third_percent": 0, "fourth": null, "fourth_percent": 0}, "nominal_atomic_percent": {"Ge": 41.0, "Se": 59.0}, "method": "One cell of this glass, which learned potentials quenched from the melt and DFT then relaxed. One cell's values scatter about the glass's. The melts were cooled under a load, which was chosen to bring six trial glasses near their measured densities. So fast a quench leaves more disorder than a real glass has, and the composition may really crystallise or unmix. VASP then calculated the cells in r²SCAN+rVV10 at one k-point, without spin. A cell counts as relaxed if no force is over 0.15 eV/Å. A learned potential proposes how the ions follow a strain or a field, and directions in which it slides are pinned. That can leave one cell's modulus a fifth too high. The moduli are Voigt's averages, an upper bound. Neighbours are counted within 0.4 Å of the sum of their covalent radii but not across four-membered rings, and their means are over the atoms. The mean bond length averages each kind of bond's median. The formation energy is from the elements' crystals and molecules, whose runs had their own cutoff and k-meshes, with no correction. The electrons' responses are plain r²SCAN's. The spectrum is of independent electrons on a finer mesh, with the empty bands raised by HSE06's shift. Tauc's line is fitted where α is 100,000 to 400,000 per cm. The index is at 1550 nm, from that spectrum alone. The index leaves out the defects' absorption, below the Tauc gap or under 0.25 eV in r²SCAN. A nearly gapless cell's index can be a fifth from the others'.", "check_against_measurements": {"summary": "Against measurements on chalcogenide films and glasses, this method's mean error, and its root-mean-square error in a change, were: density 3% low and 4% (32 cases, and 1 with no value); Young's modulus 14% low and 20% (32 cases); index 7% high and 11% (18 cases); dielectric constant κ 4% high and 24% (8 cases, and 2 with no value); Tauc gap 22% low and 29% (27 cases). Over amorphous materials of all sorts, they were 1% high and 2% for 50 bond lengths, and 1% high and 13% for 53 coordination numbers. Between like materials the Tauc gap did no better than predicting no change. There were too few cases to judge dielectric constant κ. No formation energy or thermal conductivity was compared.", "properties": {"density": {"bar": "met", "least_change_taken_as_resolved": "10%"}, "Young's modulus": {"bar": "missed, with an error in a change of 20%, against a bar of 13% and 44% for predicting no change", "least_change_taken_as_resolved": "22%"}, "refractive index": {"bar": "missed, with an error in a change of 11%, against a bar of 3.5% and 22% for predicting no change", "least_change_taken_as_resolved": "13%"}, "mean bond length": {"bar": "missed, with an error in a change of 2.7% among films, against a bar of 2% and 22% for predicting no change", "least_change_taken_as_resolved": "4%"}, "mean coordination number": {"bar": "missed, with an error in a change of 13% (15% among films), against a bar of 10% and 69% for predicting no change", "least_change_taken_as_resolved": "17%"}}, "failed": {"Tauc gap, between like materials": "an error in a change of 29%, against a bar of 9% and 24% for predicting no change"}}, "atoms_in_the_cell": {"Ge": 41, "Se": 59}, "density_g_per_cm3": 4.457, "youngs_modulus_gpa": 20.124, "mean_coordination": 2.76, "mean_bond_length_angstrom": 2.421, "formation_energy_ev_per_atom": -0.17, "static_dielectric_constant": 12.624, "refractive_index": 2.865, "tauc_gap_ev": 1.191, "bulk_modulus_gpa": 14.885, "shear_modulus_gpa": 7.894, "electronic_dielectric_constant": 7.743, "hse06_gap_between_levels_at_gamma_ev": 1.436, "failures": [], "structure_from_the_learned_potential": {"cubic_cell_side_angstrom": 14.046, "positions_angstrom": {"Ge": [[9.988, 5.751, 3.379], [2.487, 1.726, 3.973], [9.291, 8.839, 12.82], [6.588, 1.517, 3.766], [5.983, 5.062, 9.731], [11.725, 0.703, 12.413], [11.377, 11.5, 0.283], [2.115, 6.216, 1.548], [0.117, 11.119, 7.822], [12.501, 9.582, 10.601], [2.819, 0.485, 6.057], [7.597, 1.852, 7.25], [11.602, 12.465, 3.221], [2.864, 5.873, 11.811], [13.014, 6.354, 13.173], [2.593, 11.014, 5.982], [3.547, 12.118, 12.789], [4.091, 0.929, 1.122], [3.139, 8.797, 0.095], [0.849, 9.853, 3.364], [9.595, 9.516, 4.677], [7.783, 7.833, 1.979], [2.229, 5.614, 4.081], [7.171, 8.967, 6.416], [8.408, 10.848, 9.726], [5.034, 8.596, 8.931], [5.945, 7.362, 12.559], [8.73, 0.256, 10.249], [4.593, 2.98, 3.521], [9.781, 0.286, 4.995], [10.505, 3.671, 0.138], [9.714, 4.178, 6.923], [9.383, 5.698, 10.898], [1.048, 7.291, 8.719], [0.899, 13.64, 10.978], [8.718, 1.037, 1.023], [1.269, 0.528, 7.981], [13.024, 4.779, 9.335], [1.853, 3.931, 7.002], [7.096, 11.588, 11.711], [1.581, 7.507, 5.713]], "Se": [[13.285, 11.912, 1.6], [11.162, 4.705, 5.126], [3.924, 2.228, 7.146], [4.358, 7.131, 1.235], [12.558, 9.463, 8.097], [5.512, 7.4, 6.777], [0.956, 3.541, 4.382], [5.971, 13.865, 2.167], [9.748, 12.583, 8.897], [4.004, 10.934, 0.743], [10.492, 1.784, 10.693], [7.529, 10.246, 13.6], [13.66, 5.896, 7.252], [2.201, 5.18, 9.651], [4.068, 0.381, 12.882], [4.541, 5.117, 4.458], [12.107, 0.541, 4.051], [8.905, 2.113, 3.424], [9.879, 9.017, 10.407], [11.234, 11.132, 5.179], [6.701, 0.99, 9.244], [7.333, 4.133, 6.648], [10.047, 1.745, 7.181], [7.807, 13.736, 12.352], [6.757, 0.252, 5.755], [4.863, 11.374, 10.951], [10.548, 5.562, 8.658], [13.191, 7.15, 10.76], [5.032, 4.96, 12.203], [4.552, 3.242, 1.157], [3.164, 9.245, 4.507], [13.97, 1.411, 12.106], [9.396, 8.215, 6.65], [0.988, 8.374, 1.085], [2.377, 10.581, 8.318], [11.439, 12.406, 12.148], [11.426, 9.173, 13.803], [7.887, 3.87, 10.669], [9.662, 12.084, 1.845], [1.343, 4.992, 13.508], [11.604, 4.436, 12.21], [10.31, 8.152, 2.83], [11.588, 5.046, 1.742], [13.995, 2.439, 7.688], [7.685, 5.646, 3.179], [6.6, 10.612, 8.119], [8.482, 6.774, 13.674], [13.473, 13.148, 9.019], [1.26, 11.66, 12.236], [0.385, 11.806, 5.54], [1.946, 0.485, 2.035], [8.23, 3.35, 0.104], [11.405, 1.437, 0.642], [7.32, 10.177, 4.365], [6.896, 7.449, 10.188], [4.198, 12.646, 5.574], [2.732, 0.542, 9.868], [3.057, 8.294, 11.783], [13.639, 8.039, 4.409]]}}, "structure_relaxed_by_dft": {"cubic_cell_side_angstrom": 14.17, "positions_angstrom": {"Ge": [[10.105, 5.696, 3.392], [2.642, 1.815, 3.986], [9.53, 8.982, 12.947], [6.657, 1.54, 3.728], [6.104, 5.346, 9.925], [11.805, 0.624, 12.513], [11.381, 11.616, 0.432], [2.194, 6.518, 1.679], [14.141, 11.063, 8.033], [12.716, 9.654, 10.826], [2.683, 0.708, 6.218], [7.623, 1.915, 7.283], [11.58, 12.385, 3.45], [3.094, 6.023, 12.174], [13.217, 6.449, 13.357], [2.515, 11.241, 6.072], [3.676, 12.261, 12.782], [4.172, 0.935, 1.023], [3.311, 9.025, 0.147], [0.769, 9.933, 3.499], [9.43, 9.38, 4.799], [7.919, 7.778, 1.9], [2.429, 5.808, 4.128], [6.773, 8.971, 6.429], [8.419, 10.678, 9.287], [4.86, 8.628, 9.02], [6.249, 7.669, 12.702], [8.748, 0.267, 10.308], [4.726, 3.064, 3.422], [9.748, 0.226, 5.059], [10.687, 3.701, 0.121], [9.847, 4.176, 6.953], [9.735, 5.858, 10.836], [1.185, 7.443, 9.477], [0.785, 13.536, 10.894], [8.849, 1.016, 0.922], [0.648, 0.407, 7.724], [13.567, 4.529, 9.302], [2.159, 4.181, 6.86], [7.314, 11.548, 11.474], [1.653, 7.642, 5.816]], "Se": [[13.281, 11.942, 1.804], [11.311, 4.791, 5.193], [4.02, 2.523, 7.027], [4.472, 7.382, 1.388], [12.576, 9.372, 8.312], [5.268, 7.258, 6.909], [1.166, 3.746, 4.291], [6.013, 13.988, 2.149], [9.579, 12.803, 8.835], [4.215, 11.155, 0.658], [10.546, 1.779, 10.857], [7.73, 10.392, 13.581], [14.142, 6.291, 7.656], [2.327, 5.231, 10.109], [4.118, 0.419, 12.895], [4.778, 5.279, 4.192], [12.124, 0.327, 4.307], [9.002, 2.037, 3.384], [10.204, 9.189, 10.695], [11.092, 10.992, 5.351], [6.761, 1.224, 9.348], [7.477, 4.2, 6.625], [10.073, 1.724, 7.187], [7.763, 13.747, 12.32], [6.696, 0.333, 5.788], [4.952, 11.418, 10.976], [10.95, 5.375, 8.668], [13.232, 7.078, 10.943], [5.314, 5.212, 12.463], [4.735, 3.224, 1.041], [3.146, 9.539, 4.514], [14.064, 1.216, 12.142], [9.026, 8.174, 6.788], [1.123, 8.668, 1.123], [2.287, 10.489, 8.33], [11.385, 12.455, 12.4], [11.552, 9.282, 14.168], [8.096, 4.121, 10.588], [9.655, 12.144, 2.014], [1.529, 5.181, 13.821], [11.841, 4.502, 12.387], [10.367, 8.116, 2.951], [11.74, 5.063, 1.77], [0.132, 2.843, 7.51], [7.817, 5.574, 3.103], [5.931, 10.652, 7.872], [8.663, 6.843, 13.654], [13.161, 12.615, 9.6], [1.399, 11.73, 12.355], [0.209, 11.852, 5.759], [2.043, 0.602, 2.0], [8.41, 3.356, 0.037], [11.504, 1.412, 0.627], [7.189, 10.011, 4.28], [7.02, 7.743, 10.26], [4.049, 12.954, 5.678], [2.418, 0.299, 9.539], [3.123, 8.441, 11.998], [13.842, 7.932, 4.349]]}}, "run_times": ["melt and quench on a learned NEP in LAMMPS, and an anneal on PET-MAD-S 1.6, 6 runs (100 atoms): 1,104 to 1,152 s each on 4 vCPUs (AMD EPYC).", "r²SCAN+rVV10 relaxation in VASP, 6 runs (100 atoms): 402 to 2,076 s each on 16 vCPUs (AMD EPYC, Intel Xeon).", "r²SCAN response to a field in VASP, 4 runs (100 atoms): 1,313 to 1,705 s each on 16 vCPUs (AMD EPYC).", "r²SCAN+rVV10 force constants in VASP, 4 runs (100 atoms): 468 to 787 s each on 16 vCPUs (AMD EPYC).", "r²SCAN+rVV10 elastic constants in VASP, 6 runs (100 atoms): 638 to 1,880 s each on 16 vCPUs (AMD EPYC, Intel Xeon).", "HSE06 levels in VASP, 4 runs (100 atoms): 142 to 211 s each on 16 vCPUs (AMD EPYC).", "r²SCAN optical spectrum in VASP, 4 runs (100 atoms): 346 to 645 s each on 16 vCPUs (AMD EPYC, Intel Xeon)."]}